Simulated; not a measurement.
{"formula": "K2BaSbF", "space_group": "P4/mmm", "property": "relaxed structure and formation energy", "method": {"name": "r²SCAN+rVV10", "program": "dft"}, "notes": ["A learned potential took the relaxation's first steps, and DFT finished it. No distortion of lower symmetry was looked for, except any that an order of spins or orbitals brings, so the crystal may be unstable against one.", "The values with spin–orbit coupling rest on a further run, with no atom moved. All the others leave it out.", "The hull is built from a list of measured and predicted phases of these elements, in the same method. Most of those were relaxed by a learned potential and then loosely by DFT, which in a few left the potential's cell as it was.", "The formation energy is relative to bcc K, bcc Ba, rhombohedral Sb and F₂ molecules.", "Our list of phases has no other structure of this formula, so none was compared.", "Without spin–orbit coupling, a narrow gap in r²SCAN+rVV10 of a compound of Sb, Te, Hg or Tl can be too wide as well as too narrow.", "With spin–orbit coupling a gap in r²SCAN+rVV10 is usually too narrow, so it needn't be nearer the real one than the gap without."], "structure": {"cell": {"a": 5.177, "c": 5.556}, "sites": [["K", "2e", 0, 0.5, 0.5], ["Ba", "1a", 0, 0, 0], ["Sb", "1c", 0.5, 0.5, 0], ["F", "1b", 0, 0, 0.5]], "relaxed_in": "r²SCAN+rVV10", "before_relaxation": {"source": "a calculated one from the Alexandria database", "space_group": "P4/mmm", "cell": {"a": 5.256, "c": 5.706}, "sites": [["K", "2e", 0, 0.5, 0.5], ["Ba", "1a", 0, 0, 0], ["Sb", "1c", 0.5, 0.5, 0], ["F", "1b", 0, 0, 0.5]]}}, "values": {"formation_energy_eV_per_atom": -1.812, "energy_above_hull_meV_per_atom": 0, "cohesive_energy_eV_per_atom": 3.36, "band_gap_eV": 0.92, "gap_is_direct": true, "least_direct_gap_eV": 0.92, "density_g_per_cm3": 3.97, "volume_Å3_per_atom": 29.78, "magnetic_order": "none", "formation_energy_with_spin_orbit_eV_per_atom": -1.812, "band_gap_with_spin_orbit_eV": 0.72, "least_direct_gap_with_spin_orbit_eV": 0.72, "dimensions_of_bonding": 3, "is_polar": false, "nearest_neighbours_Å": {"K–F": 2.59, "Ba–F": 2.78, "Ba–Sb": 3.66}, "neighbours": {"K": "2 F at 2.59 Å (180° apart), 4 K at 3.66 Å, 4 Ba at 3.80 Å and 4 Sb at 3.80 Å", "Ba": "2 F at 2.78 Å (180° apart) and 4 Sb at 3.66 Å", "Sb": "4 Ba at 3.66 Å and 8 K at 3.80 Å [cuboctahedron]", "F": "4 K at 2.59 Å and 2 Ba at 2.78 Å [FK₄Ba₂ octahedron]"}, "lowest_mixture_of_other_formulas": [{"formula": "KBaSb", "space_group": "P6_3/mmc", "share_of_atoms": 0.6, "formation_energy_eV_per_atom": -1.029, "structure_is_from": "OQMD"}, {"formula": "KF", "space_group": "Fm-3m", "share_of_atoms": 0.4, "formation_energy_eV_per_atom": -2.967, "structure_is_from": "the Materials Project"}], "energy_above_that_mixture_meV_per_atom": -8}, "notes_on_the_results": {"notes": ["No moments survive from a start with parallel spins.", "The band gap is direct, at Γ."], "on_the_method": {"known_error": "On compounds with a large volume per atom in our tests, it missed measured formation enthalpies by 0.06 eV per atom and volumes by 1.7% on average. Its competing phases and elements may have used any of our builds. Put on one zero, their energies agreed within 0.13 meV per atom in nine of ten, but about one magnetic run in fifty ended in another state."}}, "run_times": {"relaxation_and_ground_state": ["The learned potential PET-MAD, first guess at the structure, which DFT may not use (5 atoms): 11 s on 4 vCPUs (Intel Xeon).", "r²SCAN+rVV10 single point, 3 runs (5 atoms): from 8 s (5×5×5 k-mesh) to 9 s (250 k-points) on 4 vCPUs (Intel Xeon), summing to 26 s.", "r²SCAN+rVV10 relaxation (5 atoms, 128 k-points, 5 steps): 14 s on 4 vCPUs (Intel Xeon).", "r²SCAN+rVV10 single point with band energies, 2 runs (5 atoms, 150 k-points): 4 s (bands at 3 k-points) and 9 s (bands at 90 k-points) on 4 vCPUs (Intel Xeon).", "r²SCAN+rVV10+SOC single point with band energies (5 atoms, 5×5×5 k-mesh, bands at 9 k-points): 16 s on 4 vCPUs (Intel Xeon).", "r²SCAN+rVV10+SOC single point with band energies (5 atoms, 5×5×5 k-mesh, with a search for the band edges over many further k-points): 9 s on 16 vCPUs (Intel Xeon).", "Together these used 7.7 vCPU-minutes."]}}